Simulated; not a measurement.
{"formula": "Y2B3C2", "space_group": "Cmmm", "property": "core-level shift in X-ray photoemission", "of": {"line": "C 1s", "reference": "graphite, in space group 194"}, "method": {"name": "r²SCAN without spin–orbit coupling, with a core electron lifted to the Fermi level on one atom in a supercell of 63 atoms, and the valence electrons relaxed (ΔSCF). Our own script subtracts the reference crystal's result", "program": "VASP 6.6.1", "known_error": "In our tests on 43 lines of metals it missed the measured shifts by 0.3 eV on average, and Pd's and Pt's in intermetallics were about 0.6 too high."}, "notes": ["A positive shift is a higher binding energy than the reference's. The initial-state part is from the level's depth in the ground state, and the screening part is positive where the hole is screened less well than in the reference. Satellites, vibrations and surfaces are left out.", "The level's depth is from the crystal's own cell, and the screening part from two runs of the supercell with the same settings, with the hole and without. There the hole's atom is a species of its own, and the others may have softer PAW files.", "The reference was calculated at its measured structure."], "structure": {"cell": {"a": 3.395, "b": 13.7, "c": 3.643}, "sites": [["Y", "4i", 0, 0.1361, 0], ["B", "2c", 0.5, 0, 0.5], ["B", "4j", 0, 0.2829, 0.5], ["C", "4j", 0, 0.3953, 0.5]], "relaxed_in": "r²SCAN", "starting_structure": "a measured one from the Crystallography Open Database"}, "values": {"binding_energy_from_the_fermi_level_eV": 282.19, "binding_energy_shift_eV": -2.21, "initial_state_part_eV": -1.24, "screening_part_eV": -0.97, "counted_from": "the Fermi level", "reference_counted_from": "the Fermi level"}, "ground_state": {"method": "r²SCAN", "program": "our DFT code", "energy_above_hull_meV_per_atom": 3, "magnetic_order": "none"}, "run_times": {"this_property": ["VASP, r²SCAN ground state with its core levels, 2 runs: 23 s (4 atoms, 7,290 k-points) and 99 s (7 atoms, 1,050 k-points) on 16 vCPUs (AMD EPYC).", "VASP, r²SCAN ΔSCF core-level binding energy from a ground state and a core-hole run, 2 runs: 6.3 min (96 atoms, 48 k-points) and 7.6 min (63 atoms, 36 k-points) on 16 vCPUs.", "Together these used 4.2 vCPU-hours.", "Its runs, timed or not, include those on its reference."]}}